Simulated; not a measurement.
{"formula": "KZn(CO3)F", "space_group": "P-6c2", "property": "spin–orbit splittings at the band edges", "method": {"name": "r²SCAN with spin–orbit coupling", "program": "dft", "known_error": "In our tests on 11 semiconductors with no atom heavier than tellurium, r²SCAN's split-off energies were typically 5% under the measured ones (in Carrier and Wei, arXiv:cond-mat/0403409), while its gaps are usually too narrow, and its spin splittings have had only one test against measurement (Sakano et al., arXiv:1205.3005)."}, "notes": ["The bands, and so the gap, were made self-consistent with spin–orbit coupling, with no atom moved.", "The remaining notes are on the crystal's structure and ground state.", "The gap in r²SCAN is typically 20 to 30% too narrow, by our tests."], "values": {"r²SCAN_gap_without_the_coupling_eV": 4.85, "r²SCAN_gap_with_the_coupling_eV": 4.85, "valence_top_at": "Γ", "conduction_bottom_at": "Γ", "valence_spin_splitting_meV": 0, "valence_spin_splitting_coefficient_α_eV_Å": "under 0.05", "conduction_spin_splitting_meV": 0, "conduction_spin_splitting_coefficient_α_eV_Å": "under 0.05"}, "structure": {"cell": {"a": 5.003, "c": 8.368}, "sites": [["K", "2a", 0, 0, 0], ["Zn", "2d", "1/3", "2/3", 0.25], ["C", "2f", "2/3", "1/3", 0.25], ["O", "6k", 0.3971, 0.0918, 0.25], ["F", "2c", "1/3", "2/3", 0]], "relaxed_in": "r²SCAN", "starting_structure": "a measured one from the Crystallography Open Database"}, "ground_state": {"method": "r²SCAN", "program": "dft", "energy_above_hull_meV_per_atom": 0, "magnetic_order": "none"}, "notes_on_the_results": {"notes": ["Without the coupling, neither edge is a threefold level that lies clear of the other bands, so no split-off energy is given.", "Spins at the valence edge: the band's two branches lie within 1 meV of each other. Near Γ they have no splitting that is linear in k, or one with a coefficient under 0.05 eV Å.", "Spins at the conduction edge: the band's two branches lie within 1 meV of each other. Near Γ they have no splitting that is linear in k, or one with a coefficient under 0.05 eV Å."]}, "run_times": {"this_property": ["r²SCAN+SOC single point with band energies (14 atoms, 75 k-points, with a search for the band edges over many further k-points): 20 s on 16 vCPUs (AMD EPYC)."]}}